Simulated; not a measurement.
{"formula": "Ag2GaCrF8", "space_group": "Cmmm", "property": "refractive index and optical absorption", "method": {"name": "r²SCAN+U by independent particles, moved to HSE06's gap, without excitons, local fields, phonons or spin–orbit coupling", "program": "dft", "known_error": "We have no test on magnets, and in our tests on 54 other crystals with direct gaps over 1.2 eV, it missed the refractive index measured below the gap by 3% on average."}, "notes": ["In a magnet one shift for all transitions is crude, and those within an ion's own shell, which colour many such crystals, are missing.", "The onsets share the error of HSE06's gap. In our tests on 44 magnetic insulators of 3d metals, HSE06 missed the measured gap, mostly an edge of absorption, by 0.7 eV on average, and was usually too wide.", "The remaining notes are on the crystal's structure and ground state.", "In our tests on five chlorides and bromides, the gap in r²SCAN with a U was up to 1.5 eV too narrow. We have tested no fluoride, whose gap may be several eV too narrow.", "r²SCAN+U can choose the wrong magnetic order, or give one to a crystal that really has none."], "caution": "The crystal's structure or ground state is in some doubt; see the notes after the results.", "structure": {"cell": {"a": 7.411, "b": 7.565, "c": 6.04}, "sites": [["Ag", "4k", 0, 0, 0.2482], ["Ga", "2b", 0.5, 0, 0], ["Cr", "2c", 0.5, 0, 0.5], ["F", "4g", 0.2543, 0, 0], ["F", "4h", 0.247, 0, 0.5], ["F", "8n", 0, 0.3353, 0.2504]], "relaxed_in": "r²SCAN+U (U = 1 eV on Cr)", "starting_structure": "a calculated one from the Alexandria database"}, "values": {"refractive_index_at_long_wavelengths": 1.58, "electronic_permittivity": 2.51, "refractive_index_at_589_nm": 1.6, "refractive_index_at_589_nm_by_polarisation": {"along a": 1.64, "along b": 1.55, "along c": 1.61}, "birefringence_at_long_wavelengths": 0.077, "birefringence_at_589_nm": 0.087, "abbe_number": 40, "onset_of_direct_absorption_at_1_per_μm_eV": 4.57, "onset_above_band_gap_eV": 0.51, "onset_of_direct_absorption_at_10_per_μm_eV": 4.85, "direct_absorption_at_589_nm_per_μm": 0, "efficiency_of_an_ideal_solar_cell_0.5_μm_thick_by_direct_absorption_percent": 0.0}, "ground_state": {"method": "r²SCAN+U", "program": "dft", "energy_above_hull_meV_per_atom": 64, "magnetic_order": "ferromagnetic", "kind_of_order_is_decided_in_this_method": false}, "notes_on_the_results": {"notes": ["Every transition is moved up by 1.55 eV, which makes the least direct gap 4.06 eV, as in HSE06. That is also its band gap.", "The transition across r²SCAN+U's least direct gap, at Γ, is forbidden or nearly so: its Kane energy 2|p|²/m is under 0.01 eV. The first transition at that point whose mean Kane energy is 1 eV or more lies 2.58 eV higher.", "Direct absorption that is under 1 per μm, but can still matter in a thick piece, begins at the least direct gap of 4.06 eV.", "Some polarisation reaches 1 per μm at 4.49 eV, and at 4.64 eV all of them do, a spread of 0.15 eV. By axis, it is first reached at 4.64 eV along a, 4.49 eV along b and 4.63 eV along c.", "Up to 11 eV, the mean ε₂, smoothed by 0.1 eV, has 5 peaks, of which the lowest in energy and the most prominent are 0.83 at 5.3 eV, 0.72 at 6.7 eV, 2.4 at 9.0 eV and 2.2 at 9.9 eV.", "The remaining notes are on the crystal's structure and ground state.", "The magnetic order is undecided, since the lowest states are too close to rank with confidence.", "The gap depends on the order: in r²SCAN+U and on the same k-points, another state, with opposed spins and no net moment, has a gap that is 0.11 eV wider."]}, "run_times": {"this_property": ["HSE06 single point with band energies (12 atoms, 48 k-points, bands at 5 k-points, spin-polarised): 29 s on 16 vCPUs (AMD EPYC).", "r²SCAN+U single point with independent-particle optics (12 atoms, 256 k-points, 104 bands, k·p interpolation between the k-points, spin-polarised): 42 s on 16 vCPUs (AMD EPYC).", "r²SCAN+U single point with independent-particle optics (12 atoms, 256 k-points, 1 k-point for the optics, 25 empty bands, spin-polarised): 26 s on 16 vCPUs (AMD EPYC).", "Together these used 26 vCPU-minutes."]}}